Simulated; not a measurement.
{"step": "Si2Cl6* → SiCl2SiCl3* + Cl*", "face": "PtSi(011)", "about": "Part of a network of reactions for the thermal atomic layer deposition of PtSi on itself. The slab was cut from the crystal at rev-vdW-DF2's lattice (a = 5.657, b = 3.626, c = 5.967 Å), and is 8.2 Å thick, with its lowest 50% of atoms held and Si outermost. In rev-vdW-DF2 it had the lowest surface energy of 37 endings of 9 low-index faces that aren't polar, each in its smallest cell, at chemical potentials midway between those of the film's equilibria with its two neighbouring solids. In rev-vdW-DF2's tests of this slab with Cl, CO and an adatom, a finer k-mesh than the energies' moved an energy of adsorption by up to 0.02 eV (1.4%), and more held layers by 0.11 eV (9.7%), where the percentages are of those energies' mean size.", "method": "Plane-wave PAW DFT in our DFT code. rev-vdW-DF2 made the structures and vibrations, from starts that learned potentials proposed, and r²SCAN+rVV10, optB88-vdW and RPBE are single points on those structures. optB88-vdW is close kin to rev-vdW-DF2, so their agreement shows little, and RPBE has no dispersion, so it binds large fragments too weakly. A star marks what is adsorbed. Each fragment is alone in its cell on a clean face, where a film that grows is crowded and rough. Energies are electronic, with no zero-point energy unless they say so. The slab is Pt48Si48, with its lowest 48 atoms held, in a cell of 1.58 nm² by 27.5 Å, with a dipole correction. Its k-mesh is 2×2 shifted for structures and 2×2 shifted for energies, which are extrapolated from a Gaussian smearing of 0.2 eV. Each energy had a search for lower electronic states. rev-vdW-DF2's also tested for a magnet, and the other methods have spin only where it found one. Wavenumbers are with the slab held still, so by the reduced mass the stretch of a bond to one of its atoms is too low, by up to about half where that atom is much the lighter. Reactants and products are each at their lowest found, and apart, from runs that aren't among those timed here. For a metal complex that any cycle doses, a whole silane, H2, O2, O3 and N2O, that is only among the forms in which it lands from the gas. Free molecules and solids were relaxed in rev-vdW-DF2 too, in cells and meshes of their own, and each method has one cutoff for them and the slab. Atoms count as bonded within 1.22 times the sum of their covalent radii plus 0.1 Å, and hollows of different stacking aren't told apart.", "search": "The learned potential PET-MAD began 18 scans and 40 guesses with the bonds half made, and refined the lowest, which it also tried at 24 other places. Another learned potential climbed from 32 copies of the lowest tops. DFT tried 3 of the lowest paths, and a lower one may exist. Moves between sites and conformers are taken to be faster than the step. One calculator jumped between all these structures, which is the likely cause of any warning on its trajectory's energy.", "known_errors": ["Against 15 barriers of small molecules on Ru, Rh, Ir and NiAl, derived from measurements (three are those of functionals that match molecular beams, one of them RPBE), the mean absolute error was 0.41 eV (46% of the mean size) in rev-vdW-DF2, 0.50 (55%) in r²SCAN+rVV10, 0.35 (39%) in optB88-vdW and 0.16 (18%) in RPBE. On average rev-vdW-DF2 put the 7 from the gas 0.56 eV (77%) too low, the 5 splittings on the surface 0.29 eV (31%) too low and the 3 recombinations 0.28 eV (22%) too high. In rev-vdW-DF2, 29 differences between them of over 0.2 eV (0.87 on average) were 58% off, and 86% had the right sign. So rev-vdW-DF2 missed our pass mark (0.2 eV and 25%, with differences under 50% off and 85% right in sign). RPBE met it. Trends between faces are barely tested. No measured case had a halogen, a precursor or a large ligand, or was on Mo or a silicide.", "A random 162 steps were searched again on PET-MAD alone, about three times as hard and from another seed. In rev-vdW-DF2 its top was over 0.1 eV lower (about 14% of a typical barrier) in 24, and that much higher in 11. Only 10 of the lower ones were converged saddles that lead to the products, and those were at most 0.5 eV lower.", "As a test of the program alone, VASP made r²SCAN+rVV10 single points on the same structures for 1099 steps of smaller fragments without spin. Its barriers differed from our DFT code's by a mean 0.004 eV (0.6% of their mean size), and by at most 0.03."], "outcome": "The top is a saddle that was converged on DFT's forces, with a negative curvature along its mode. DFT relaxations from its two sides gave the structures before and after it. Those could stop at 0.05 eV/Å, so either may be a shelf and no true minimum.", "top_above_the_reactants_eV": {"rev-vdW-DF2": 0.41, "r²SCAN+rVV10": 0.38, "optB88-vdW": 0.46, "RPBE": 0.84, "range": "0.46 eV, 88% of their mean size (0.08 eV without RPBE)"}, "top_above_the_free_molecule_eV": {"rev-vdW-DF2": -0.1, "r²SCAN+rVV10": -0.19, "optB88-vdW": -0.21, "RPBE": 1.19, "range": "1.40 eV, 331% of their mean size (0.11 eV without RPBE)", "signs": "differ, but only by RPBE's"}, "reaction_energy_eV": {"rev-vdW-DF2": -1.53, "r²SCAN+rVV10": -1.79, "optB88-vdW": -1.5, "RPBE": -1.31, "range": "0.48 eV, 31% of their mean size (0.29 eV without RPBE)", "signs": "agree"}, "rates": {"about": "By transition-state theory, at kT/h over the highest in free energy of the top and the two sides, with no tunnelling, diffusion or count of equivalent paths. Where two fragments meet, a constant is per site, and is to be multiplied by both coverages. The adsorbate's atoms vibrate harmonically on a rigid slab, with imaginary modes and those under 50 cm⁻¹ raised to that, which understates the entropy of what is loosely bound.", "°C": [200, 300, 400], "forward": {"rev-vdW-DF2_zero_point_change_to_the_top_eV": -0.02, "rev-vdW-DF2_prefactor_over_the_top_at_300_°C_per_s": "1.3e+12", "log10_rate_constant_per_s": {"rev-vdW-DF2": [8.0, 8.7, 9.2], "r²SCAN+rVV10": [8.3, 9.0, 9.5], "optB88-vdW": [7.5, 8.3, 8.9], "RPBE": [3.4, 4.9, 6.0], "range": [4.9, 4.1, 3.5], "range_without_RPBE": [0.8, 0.7, 0.6]}}, "backward": {"rev-vdW-DF2_zero_point_change_to_the_top_eV": -0.01, "rev-vdW-DF2_prefactor_over_the_top_at_300_°C_per_s": "1.8e+12", "log10_rate_constant_per_s": {"rev-vdW-DF2": [-8.3, -4.7, -2.2], "r²SCAN+rVV10": [-10.8, -6.8, -3.9], "optB88-vdW": [-8.5, -4.8, -2.3], "RPBE": [-10.5, -6.5, -3.7], "range": [2.5, 2.1, 1.7], "range_without_RPBE": [2.5, 2.1, 1.7]}}, "from_the_gas": {"about": "Of an ideal gas that is trapped at every collision, and then either leaves or takes this step, on 15 sites a nm².", "collisions_per_site_and_s_at_10_Pa": [4900.0, 4500.0, 4100.0], "log10_chance_per_collision": {"rev-vdW-DF2": [-4.2, -4.2, -4.1], "r²SCAN+rVV10": [-3.2, -3.3, -3.4], "optB88-vdW": [-2.9, -3.1, -3.2], "RPBE": [-17.8, -15.4, -13.7], "range": [14.9, 12.3, 10.5], "range_without_RPBE": [1.3, 1.1, 0.9]}}}, "in_rev-vdW-DF2": {"apart": {"Si2Cl6*": "no bond to the slab", "Cl*": "Cl to 1 Si", "SiCl2SiCl3*": "Si to 1 Si"}, "along_the_path": {"before": {"eV_against_the_top_on_the_structures_mesh": -0.38, "parting_Si2–Cl4_Å": 2.05, "bonded": "no bond to the slab"}, "top": {"eV_against_the_top_on_the_structures_mesh": 0.0, "parting_Si2–Cl4_Å": 2.21, "bonded": "Cl to 1 Si"}, "after": {"eV_against_the_top_on_the_structures_mesh": -1.85, "parting_Si2–Cl4_Å": 4.09, "bonded": "Si to 1 Si; Cl to 1 Si"}}, "at_the_top": {"bonds_to_the_slab_Å": {"Cl4–Si(s)": [2.5]}, "own_bonds_Å": {"Cl1–Si2": 2.07, "Si2–Cl3": 2.11, "Si2–Cl4": 2.21, "Si2–Si5": 2.37, "Si5–Cl6": 2.06, "Si5–Cl7": 2.05, "Si5–Cl8": 2.06}, "bader_charge_e": -0.26, "bader_charges_e": {"Cl1": -0.71, "Si2": 1.84, "Cl3": -0.7, "Cl4": -0.67, "Si5": 2.15, "Cl6": -0.73, "Cl7": -0.71, "Cl8": -0.73}, "work_function_eV": {"clean": 5.07, "with_it": 5.24}, "largest_move_of_a_slab_atom_Å": 0.17, "wavenumbers_cm-1": "95i 12 19 26 33 45 51 82 85 100 125 136 162 175 181 210 228 274 369 428 474 549 555 566", "structure_Å": "Cl1 0.00 0.00 2.42; Si2 0.70 -1.89 2.90; Cl3 -0.04 -2.01 4.87; Cl4 -0.59 -3.57 2.26; Si5 2.97 -2.44 3.33; Cl6 3.33 -4.25 2.43; Cl7 3.42 -2.62 5.32; Cl8 4.19 -0.99 2.54; Si(s) -0.77 -4.16 -0.16"}}, "notes": ["Si2Cl6* is taken as it lands from the gas, with no full bond from its Si to the slab. A form with one may be much lower, and may be the one in which it lands on another face.", "In RPBE the reactant lies above the free molecule at this structure, so that method's rates here mean little."], "run_times": ["a search for a fragment's poses with the learned potential PET-MAD (104 atoms): 710 s on 16 vCPUs (AMD EPYC).", "a search for a step's saddles with the learned potential PET-MAD (104 atoms): 1,760 s on 16 vCPUs (AMD EPYC).", "rev-vdW-DF2 search for a saddle and its ends in our DFT code, with the learned potential PET-MAD choosing the steps, 2 runs (104 atoms): 1,008 to 2,090 s each on 16 vCPUs (AMD EPYC, Intel Xeon).", "rev-vdW-DF2 relaxation of a slab in our DFT code (96 atoms): 43 s on 16 vCPUs (AMD EPYC).", "rev-vdW-DF2 single point on a slab in our DFT code, with a search for lower electronic states, 3 runs (96 to 104 atoms): 36 to 950 s each on 16 vCPUs (AMD EPYC, Intel Xeon).", "r²SCAN+rVV10 single point on a slab in our DFT code, with a search for lower electronic states, 2 runs (96 to 104 atoms): 139 to 198 s each on 16 vCPUs (AMD EPYC).", "optB88-vdW single point on a slab in our DFT code, with a search for lower electronic states, 2 runs (96 to 104 atoms): 39 to 46 s each on 16 vCPUs (AMD EPYC).", "RPBE single point on a slab in our DFT code, with a search for lower electronic states, 2 runs (96 to 104 atoms): 25 to 39 s each on 16 vCPUs (AMD EPYC).", "searches for saddles and their ends with a learned potential, and not DFT (104 atoms): 8 s on one shared H100.", "rev-vdW-DF2 force constants of an adsorbate by finite differences in our DFT code, 2 runs (104 atoms): 547 to 696 s each on 16 vCPUs (AMD EPYC, Intel Xeon)."]}